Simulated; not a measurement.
{"formula": "GdThPd2", "space_group": "Amm2", "property": "relaxed structure and formation energy", "method": {"name": "r²SCAN", "program": "our DFT code", "known_error": "On alloys and other crystals with few anions or none in our tests, it missed measured formation enthalpies by 0.05 eV per atom and volumes by 1.5% on average. Its competing phases and elements may have used any of our builds. Put on one zero, their energies agreed within 0.13 meV per atom in nine of ten, but about one magnetic run in fifty ended in another state."}, "notes": ["A learned potential took the relaxation's first steps, and DFT finished it. No distortion of lower symmetry was looked for, except any that an order of spins or orbitals brings, so the crystal may be unstable against one.", "The values with spin–orbit coupling rest on a further run, with no atom moved and the spins started along c. All the others leave it out. In our tests on ThN and ThTe, the coupling raised the formation energy by 0.01 eV per atom in our DFT code, but by 0.06 and 0.03 in VASP.", "The hull is built from a list of measured and predicted phases of these elements, in the same method. Most of those were relaxed by a learned potential and then loosely by DFT, which in a few left the potential's cell as it was.", "In our tests the cohesive energies of 22 transition metals missed by 0.4 eV per atom on average, and a compound carries its elements' errors in proportion.", "In our tests the cohesive energies of Th to Cm missed by up to 1 eV per atom.", "The states at the Fermi level are averaged over about 0.1 eV.", "A label such as Pd1 counts that element's sites, in the structure's order.", "Our list of phases has no other structure of this formula, so none was compared.", "Thorium has no stable isotope, so this crystal is radioactive.", "r²SCAN can choose the wrong magnetic order in a metal."], "values": {"formation_energy_eV_per_atom": -0.82, "energy_above_hull_meV_per_atom": 0, "cohesive_energy_eV_per_atom": 5.36, "band_gap_eV": 0.0, "states_at_fermi_level_per_eV_per_atom": 0.72, "unenhanced_sommerfeld_coefficient_mJ_per_K2_per_mol_of_atoms": 1.71, "density_g_per_cm3": 10.55, "volume_Å3_per_atom": 23.69, "magnetic_order": "ferromagnetic", "kind_of_order_is_decided_in_this_method": true, "net_moment_μB_per_formula_unit": 7.5, "formation_energy_with_spin_orbit_eV_per_atom": -0.831, "band_gap_with_spin_orbit_eV": 0.0, "states_at_fermi_level_with_spin_orbit_per_eV_per_atom": 0.7, "dimensions_of_bonding": 3, "is_polar": true, "nearest_neighbours_Å": {"Gd–Pd": 2.98, "Pd–Pd": 3.0, "Th–Pd": 3.0}, "neighbours": {"Gd": "7 Pd (1 at 2.98, 4 at 3.01 and 2 at 3.14 Å), 6 Th (2 at 3.75 and 4 at 3.87 Å) and 2 Gd at 3.81 Å", "Th": "7 Pd (4 at 3.00, 1 at 3.03 and 2 at 3.10 Å), 6 Gd (2 at 3.75 and 4 at 3.87 Å) and 2 Th at 3.81 Å", "Pd1": "3 Gd (1 at 2.98 and 2 at 3.14 Å), 2 Pd at 3.00 Å and 4 Th at 3.00 Å", "Pd2": "2 Pd at 3.00 Å, 4 Gd at 3.01 Å and 3 Th (1 at 3.03 and 2 at 3.10 Å)"}, "lowest_mixture_of_other_formulas": [{"formula": "GdPd", "space_group": "Cmcm", "share_of_atoms": 0.5, "formation_energy_eV_per_atom": -0.849, "structure_is_from": "the Materials Project"}, {"formula": "ThPd", "space_group": "Pnma", "share_of_atoms": 0.5, "formation_energy_eV_per_atom": -0.765, "structure_is_from": "the Materials Project"}], "energy_above_that_mixture_meV_per_atom": -13}, "structure": {"cell": {"a": 4.544, "b": 3.809, "c": 10.95}, "sites": [["Gd", "2a", 0, 0, 0], ["Th", "2b", 0.5, 0, 0.2724], ["Pd", "2a", 0, 0, 0.728], ["Pd", "2b", 0.5, 0, 0.5495]], "relaxed_in": "r²SCAN", "before_relaxation": {"source": "a guess, made by putting other elements into another crystal's structure, and relaxing or resizing it with learned potentials", "space_group": "Amm2", "cell": {"a": 4.6, "b": 3.787, "c": 10.826}, "sites": [["Gd", "2a", 0, 0, 0], ["Th", "2b", 0.5, 0, 0.2734], ["Pd", "2a", 0, 0, 0.7269], ["Pd", "2b", 0.5, 0, 0.5497]]}}, "notes_on_the_results": {"notes": ["The formation energy is relative to ferromagnetic hcp Gd, fcc Th and fcc Pd (ferromagnetic in r²SCAN, unlike the real metal; the moments lower that metal by about 10 meV per Pd atom).", "The relaxed crystal is itself among the listed phases, one built by analogy with a form of YThPd₂."]}, "run_times": {"relaxation_and_ground_state": ["The learned potential PET-OMat, first guess at the structure, which DFT may not use (4 atoms): 7 s on 4 vCPUs (AMD EPYC).", "Our DFT code, r²SCAN single point, 8 runs (spin-polarised): from 14 s (4 atoms, 384 k-points, light settings) to 57 s (8 atoms, 192 k-points, light settings) on 4 vCPUs (Intel Xeon), summing to 4.0 min.", "Our DFT code, r²SCAN single point, 3 runs (spin-polarised): from 31 s (16 atoms, 96 k-points, light settings) to 3.3 min (16 atoms, 768 k-points) on 16 vCPUs (Intel Xeon), summing to 6.5 min.", "Our DFT code, r²SCAN relaxation, 5 runs (spin-polarised): from 18 s (4 atoms, 420 k-points, 6 steps) to 6.7 min (16 atoms, 768 k-points, 4 steps) on 16 vCPUs, summing to 14 min.", "Our DFT code, r²SCAN single point with band energies (4 atoms, 3,072 k-points, bands at 369 k-points, spin-polarised): 39 s on 16 vCPUs (Intel Xeon).", "Our DFT code, r²SCAN single point with density of states (4 atoms, 1,755 k-points, spin-polarised): 45 s on 16 vCPUs (Intel Xeon).", "Our DFT code, r²SCAN+SOC single point with density of states (4 atoms, 1,755 k-points): 77 s on 16 vCPUs (Intel Xeon).", "Together these used 6.3 vCPU-hours."]}}